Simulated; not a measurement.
{"formula": "Cs2LiNp3S8", "space_group": "P1", "property": "electric field gradients and quadrupole couplings", "method": {"name": "r²SCAN+rVV10", "program": "dft", "known_error": "In our tests on 74 crystals, none a known magnet or with a U, 83 quadrupole couplings lay typically 10% from the measured ones, but small ones can be far off, and in four salts with nearly degenerate d orbitals Fe's Mössbauer splittings were mostly 1.6 to 3 times too large."}, "notes": ["The gradients are for atoms at rest. Vzz is the tensor's principal value of largest size. A coupling is the size of eQVzz/h, for the isotope's tabulated quadrupole moment Q (Stone, IAEA, INDC(NDS)-0833, 2021). A site's number counts its element's sites in the structure's order.", "Spin–orbit coupling is left out, which can move the gradients at and beside Np. In our tests it moved some heavy elements' by next to nothing, and Bi's in Bi₂Se₃ by over half.", "The gradients are those of the magnetic state, whose order, uneven filling of the orbitals or slight distortion can give a site a gradient or an asymmetry that the structure's symmetry forbids. Where it makes a site's atoms differ, the largest is given. An NQR line leaves out the hyperfine field of that order, which would split it.", "The remaining notes are on the crystal's structure and ground state.", "A partly filled 5f shell has several states in r²SCAN, and a calculation can end in one that is up to 0.1 eV per atom above the lowest, with another gap and another ranking of the magnetic orders. An order of the 5f electrons can distort a crystal far more here than it really does: in our tests it strained a cubic one by 3.5%.", "The ground state's moments on neptunium are the spins alone, without the orbital moments that spin–orbit coupling brings. The real moments on neptunium, and their order, may be quite different, or they may vanish.", "r²SCAN puts the filled 5f levels of neptunium too high and the empty ones too low, so the real gap may be much wider than r²SCAN's.", "r²SCAN+rVV10 can choose the wrong magnetic order, or give one to a crystal that really has none."], "caution": "Some of these results are doubtful; see the notes after them.", "structure": {"cell": {"a": 7.929, "b": 7.943, "c": 8.476, "alpha": 89.88, "beta": 76.59, "gamma": 60.14}, "sites": [["Cs", "1a", 0, 0, 0], ["Cs", "1a", 0.3147, 0.3442, 0.0047], ["Li", "1a", 0.1508, 0.4243, 0.5098], ["Np", "1a", 0.1635, 0.9187, 0.4909], ["Np", "1a", 0.6594, 0.4224, 0.4969], ["Np", "1a", 0.6595, 0.9181, 0.4971], ["S", "1a", 0.0369, 0.2271, 0.3259], ["S", "1a", 0.0451, 0.7311, 0.3273], ["S", "1a", 0.2739, 0.1076, 0.6649], ["S", "1a", 0.2817, 0.6169, 0.6663], ["S", "1a", 0.5555, 0.7206, 0.3167], ["S", "1a", 0.5658, 0.2249, 0.3267], ["S", "1a", 0.7498, 0.6164, 0.6683], ["S", "1a", 0.7679, 0.1177, 0.6742]], "relaxed_in": "r²SCAN+rVV10", "starting_structure": "a calculated one from the Alexandria database"}, "values": {"sites": {"Cs1": {"Vzz_1e21_V_per_m2": -11.5, "asymmetry": 0.04, "isotope": "133Cs", "quadrupole_coupling_size_MHz": 0.951, "highest_NQR_line_MHz": 0.204}, "Cs2": {"Vzz_1e21_V_per_m2": -10.1, "asymmetry": 0.08, "isotope": "133Cs", "quadrupole_coupling_size_MHz": 0.841, "highest_NQR_line_MHz": 0.18}, "Li": {"Vzz_1e21_V_per_m2": 0.046, "asymmetry": 0.48, "Vzz_axis": "at 81° to its shortest bond (to S)", "isotope": "7Li", "quadrupole_coupling_size_MHz": 0.045, "highest_NQR_line_MHz": 0.023}, "Np1": {"Vzz_1e21_V_per_m2": null}, "Np2": {"Vzz_1e21_V_per_m2": null}, "Np3": {"Vzz_1e21_V_per_m2": null}, "S1": {"Vzz_1e21_V_per_m2": 1.44, "asymmetry": 0.44, "isotope": "33S", "quadrupole_coupling_size_MHz": 2.41, "highest_NQR_line_MHz": 1.24}, "S2": {"Vzz_1e21_V_per_m2": 0.64, "asymmetry": 0.59, "isotope": "33S", "quadrupole_coupling_size_MHz": 1.07, "highest_NQR_line_MHz": 0.563}, "S3": {"Vzz_1e21_V_per_m2": 0.7, "asymmetry": 0.62, "isotope": "33S", "quadrupole_coupling_size_MHz": 1.18, "highest_NQR_line_MHz": 0.628}, "S4": {"Vzz_1e21_V_per_m2": 1.51, "asymmetry": 0.89, "isotope": "33S", "quadrupole_coupling_size_MHz": 2.53, "highest_NQR_line_MHz": 1.42}, "S5": {"Vzz_1e21_V_per_m2": 1.74, "asymmetry": 0.09, "isotope": "33S", "quadrupole_coupling_size_MHz": 2.92, "highest_NQR_line_MHz": 1.46}, "S6": {"Vzz_1e21_V_per_m2": 1.6, "asymmetry": 0.61, "isotope": "33S", "quadrupole_coupling_size_MHz": 2.69, "highest_NQR_line_MHz": 1.43}, "S7": {"Vzz_1e21_V_per_m2": 1.54, "asymmetry": 0.8, "isotope": "33S", "quadrupole_coupling_size_MHz": 2.59, "highest_NQR_line_MHz": 1.42}, "S8": {"Vzz_1e21_V_per_m2": 1.16, "asymmetry": 0.52, "isotope": "33S", "quadrupole_coupling_size_MHz": 1.95, "highest_NQR_line_MHz": 1.02}}}, "ground_state": {"method": "r²SCAN+rVV10", "program": "dft", "energy_above_hull_meV_per_atom": 75, "magnetic_order": "ferromagnetic", "kind_of_order_is_decided_in_this_method": false}, "notes_on_the_results": {"notes": ["In 10²¹ V/m², Vzz comes out as +24.2 (asymmetry 0.06) at Np1, +19.6 (asymmetry 0.06) at Np2 and +23.4 (asymmetry 0.20) at Np3. That isn't given as a value, since the f shell may be partly filled, and this calculation can't be relied on for which of its orbitals are filled.", "Where the asymmetry is near 1, Vzz's sign and axis say little.", "The remaining notes are on the crystal's structure and ground state.", "The crystal's relaxation began in space group R3m with 14 atoms in the primitive cell, and didn't keep that symmetry."]}, "run_times": {"this_property": ["r²SCAN+rVV10 single point with electric field gradients (28 atoms, 48 k-points, spin-polarised): 50 min on 16 vCPUs (Intel Xeon)."]}}